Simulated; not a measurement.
{"formula": "LaPd4Ag2", "space_group": "I4/mmm", "property": "orbital make-up of the electronic states", "method": {"name": "r²SCAN, with Löwdin's projections of the states", "program": "our DFT code", "known_error": "In our tests on 61 crystals, our DFT code and VASP agreed within 0.05 eV on a centre and 1 point on a share nine times in ten, but another choice of orbitals often changes a share by 10 to 60% of itself, and typically moves a centre by 0.1 eV, or by 0.3 for an early metal's d and 0.7 for a metal's p."}, "notes": ["Our DFT code projects the states on free atoms' orbitals, made orthogonal by Löwdin's method, and our own script averages over energy, so counts and shares are approximate.", "A shell's centre is the mean energy of the middle 80% of its filled states, over all its element's atoms, and its marks are the means around their 10% and 90% points. Its count includes its share of the bonds, so a formally empty shell has one too.", "Energies are from the Fermi level, and states are counted down to −12 eV, or −17 for La 5d. A shell may have gaps between its marks, so its centre is a mean and needn't be a level. Weight in a distant band can pull a mark far out, and the centre too.", "Densities of states are of both spins, and are converged to about 5%, except beside narrow peaks and in dips. Those at the Fermi level are averaged over about 0.1 eV, so beside a steep edge they take in its tail.", "The d shell of La is wide enough to take in part of the neighbours' states, so its weight in the filled states and at the Fermi level can be too high.", "The f shell of La is empty in the free atom, so its count is mixed in from other states, and its weight in the filled states and at the Fermi level depends much on the projection."], "caution": "Some of these results are doubtful; see the notes after them.", "structure": {"cell": {"a": 6.848, "c": 5.444}, "sites": [["La", "2a", 0, 0, 0], ["Pd", "8h", 0.3002, 0.3002, 0], ["Ag", "4d", 0, 0.5, 0.25]], "relaxed_in": "r²SCAN", "starting_structure": "a calculated one from the Alexandria database"}, "values": {"filled_shells": {"La 5d": {"electrons_per_atom": 1.9, "centre_eV": -2.87, "lower_mark_eV": -4.9, "upper_mark_eV": -0.6}, "La 4f": {"electrons_per_atom": 0.2, "centre_eV": -2.24, "lower_mark_eV": -4.1, "upper_mark_eV": -0.9}, "Pd 4d": {"electrons_per_atom": 9.4, "centre_eV": -2.45, "lower_mark_eV": -4.3, "upper_mark_eV": -1.0}, "Ag 4d": {"electrons_per_atom": 9.8, "centre_eV": -4.6, "lower_mark_eV": -5.6, "upper_mark_eV": -2.5}}, "states_at_the_fermi_level_per_eV_per_atom": 0.41, "mean_states_per_eV_per_atom_in_ranges_from_the_fermi_level": {"−1.5 to 0 eV": 1.03, "−0.3 to 0 eV": 0.33, "0 to 0.3 eV": 0.43, "0 to 1.5 eV": 0.39}, "shares_at_the_fermi_level_percent": {"Pd 4d": 34, "La 5d": 20, "Ag 4d": 5, "La 4f": 2, "the rest": 40}, "states_at_the_fermi_level_per_eV_per_atom_of_its_element": {"La 5d": 0.56, "La 4f": 0.048, "Pd 4d": 0.24, "Ag 4d": 0.072}}, "ground_state": {"method": "r²SCAN", "program": "our DFT code", "energy_above_hull_meV_per_atom": 43, "magnetic_order": "none"}, "notes_on_the_results": {"notes": ["Within 1.5 eV of the Fermi level the density of states, per eV and atom and averaged over about 0.1 eV, is highest (2.31) at −0.95 eV. Within 1.5 eV of the Fermi level it is lowest (0.23) at +0.50 eV.", "The rest of the states lies in shells that aren't named, such as most elements' outer s, or in no orbital, as between the atoms. At the Fermi level it is so large that the named shells are a poor description. Most metals' empty p shells aren't projected on, so their neighbours' counts and shares take in part of that weight."]}, "run_times": {"this_property": ["Our DFT code, r²SCAN single point with density of states (7 atoms, 8×8×8 k-mesh, 16×16×16 k-mesh for the density of states): 18 s on 16 vCPUs (AMD EPYC)."]}}